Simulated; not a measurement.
{"formula": "MgPt3(SO4)6", "space_group": "R3", "property": "dielectric response", "method": {"name": "r²SCAN finite displacements for the vibrations and the Born charges, by forces and Berry phases, and HSE06 perturbation theory for the electronic permittivity, at 0 K, in its magnetic order", "program": "dft", "known_error": "In our tests of this method on magnetic insulators in which HSE06 gave a value, most of them with a U, the electronic permittivity was typically 5% from the measured one (12 crystals, whose mean errors reached 10%), and the static one typically 7% (15, many measured at room temperature, whose mean errors reached 21%), but no tested crystal had a moment on a 4d or 5d metal."}, "notes": ["Perturbation theory here doesn't take r²SCAN with spin, so the electronic permittivity is HSE06's, on the same structure.", "The indices and the reflectance, at normal incidence, hold well below the gap and above the vibrations, and the polarisability is by Clausius and Mossotti's relation. A single permittivity is a mean over directions, and the single index and the reflectance follow from the mean electronic permittivity. The principal indices are listed lowest first, and the birefringence is their spread.", "Tensors have x along a and y in the plane of a and b, and a Born tensor is that of the atom at its site's listed position, with a row for each direction of the field. An element's sites are numbered in the structure's order.", "The listed frequencies are harmonic, at Γ and transverse, with each degenerate set given once. Stability away from Γ wasn't calculated.", "The static permittivity is for a cell that keeps its shape, so it leaves out any part from a piezoelectric strain.", "The values leave out spin–orbit coupling.", "The remaining notes are on the crystal's structure and ground state.", "With spin–orbit coupling a gap in r²SCAN is usually too narrow, so it needn't be nearer the real one than the gap without.", "The magnetic orders were compared without spin–orbit coupling, which is strong on Pt, and can change which is lowest.", "r²SCAN can choose the wrong magnetic order, or give one to a crystal that really has none."], "caution": "Some of these results are doubtful; see the notes after them.", "structure": {"cell": {"a": 8.155, "c": 22.857}, "sites": [["Mg", "3a", 0, 0, 0.0006], ["Pt", "3a", 0, 0, 0.2002], ["Pt", "3a", 0, 0, 0.5154], ["Pt", "3a", 0, 0, 0.7141], ["S", "9b", 0.0312, 0.3636, 0.2716], ["S", "9b", 0.0318, 0.653, 0.7766], ["O", "9b", 0.0285, 0.8113, 0.056], ["O", "9b", 0.059, 0.2196, 0.9413], ["O", "9b", 0.1006, 0.2416, 0.5611], ["O", "9b", 0.1013, 0.5342, 0.9184], ["O", "9b", 0.1204, 0.433, 0.328], ["O", "9b", 0.1596, 0.7335, 0.4396], ["O", "9b", 0.1837, 0.7585, 0.8229], ["O", "9b", 0.2143, 0.7799, 0.1296]], "relaxed_in": "r²SCAN", "starting_structure": "a guess, made by putting other elements into another crystal's structure, and relaxing or resizing it with learned potentials"}, "values": {"static_permittivity": 6.79, "electronic_permittivity": 3.44, "ionic_permittivity": 3.35, "refractive_index": 1.85, "principal_refractive_indices": [1.84, 1.86, 1.86], "birefringence": 0.02, "reflectance_below_the_gap": 0.089, "electronic_polarisability_Å3_per_formula_unit": 46.9, "static_permittivity_tensor": [[6.73, 0, 0], [0, 6.73, 0], [0, 0, 6.91]], "electronic_permittivity_tensor": [[3.46, 0, 0], [0, 3.46, 0], [0, 0, 3.39]], "born_charges_e": [{"site": "Mg", "mean": 2.84, "tensor": [[2.63, -0.46, 0], [0.46, 2.63, 0], [0, 0, 3.26]]}, {"site": "Pt1", "mean": 3.48, "tensor": [[3.91, -0.08, 0], [0.08, 3.91, 0], [0, 0, 2.61]]}, {"site": "Pt2", "mean": 3.33, "tensor": [[3.58, -0.22, 0], [0.22, 3.58, 0], [0, 0, 2.82]]}, {"site": "Pt3", "mean": 2.69, "tensor": [[2.39, -0.1, 0], [0.1, 2.39, 0], [0, 0, 3.28]]}, {"site": "S1", "mean": 4.1, "tensor": [[3.07, 0.55, -0.42], [-2.23, 5.01, -0.29], [-0.57, -0.27, 4.22]]}, {"site": "S2", "mean": 4.14, "tensor": [[4.14, 2.63, 1.0], [-0.83, 4.3, -0.22], [1.28, -0.57, 3.98]]}, {"site": "O1", "mean": -1.56, "tensor": [[-1.33, 0.1, -0.38], [0.39, -1.22, 0.38], [-0.45, 0.43, -2.13]]}, {"site": "O2", "mean": -1.53, "tensor": [[-1.8, 0.36, -0.34], [0.63, -1.54, 0.35], [-0.4, 0.34, -1.26]]}, {"site": "O3", "mean": -1.48, "tensor": [[-1.58, 0.45, 0.85], [1.06, -1.22, -1.22], [0.88, -0.67, -1.64]]}, {"site": "O4", "mean": -1.56, "tensor": [[-1.34, -1.88, 0.49], [-0.72, -2.44, 0.66], [0.45, 1.04, -0.89]]}, {"site": "O5", "mean": -1.43, "tensor": [[-0.85, -0.22, -0.27], [0.21, -1.29, -0.77], [-0.11, -0.48, -2.16]]}, {"site": "O6", "mean": -1.6, "tensor": [[-2.32, -0.87, 0.75], [0.03, -1.17, 0.2], [1.3, 0.58, -1.3]]}, {"site": "O7", "mean": -1.6, "tensor": [[-2.06, -0.86, -1.77], [0.03, -0.88, 0.03], [-1.21, -0.34, -1.85]]}, {"site": "O8", "mean": -1.6, "tensor": [[-3.14, -0.58, -0.85], [0.54, -0.69, 0.06], [-1.17, -0.46, -0.96]]}], "infrared_active_frequencies_cm-1": [72, 74, 87, 88, 110, 112, 128, 135, 154, 156, 160, 171, 172, 187, 192, 201, 206, 233, 235, 252, 267, 272, 275, 286, 292, 296, 307, 309, 330, 331, 409, 420, 429, 431, 499, 503, 527, 531, 567, 576, 577, 588, 591, 596, 600, 605, 655, 658, 676, 676, 899, 907, 931, 934, 978, 979, 1005, 1061, 1122, 1123, 1135, 1186, 1235, 1251, 1265, 1307], "permittivity_that_each_adds": [0.2, 0.23, 0.0, 0.05, 0.01, 0.01, 0.12, 0.04, 0.04, 0.08, 0.01, 0.01, 0.0, 0.04, 0.01, 0.05, 0.13, 0.08, 0.0, 0.0, 0.1, 0.01, 0.01, 0.15, 0.11, 0.05, 0.13, 0.01, 0.47, 0.05, 0.01, 0.01, 0.0, 0.0, 0.0, 0.01, 0.0, 0.0, 0.02, 0.03, 0.0, 0.01, 0.03, 0.01, 0.01, 0.0, 0.01, 0.01, 0.0, 0.08, 0.01, 0.3, 0.12, 0.12, 0.11, 0.0, 0.01, 0.0, 0.02, 0.12, 0.01, 0.0, 0.05, 0.02, 0.0, 0.01], "other_optical_frequencies_cm-1": [], "highest_polar_longitudinal_frequency_cm-1": 1316}, "ground_state": {"method": "r²SCAN", "program": "dft", "energy_above_hull_meV_per_atom": 16, "magnetic_order": "ferromagnetic", "kind_of_order_is_decided_in_this_method": false}, "notes_on_the_results": {"notes": ["Of the 3.35 that the ions add to the mean permittivity, 0.47 comes from the vibration at 330 cm⁻¹ (kinetic energy 57% O, 18% Pt, 14% S and 11% Mg) and 0.30 from that at 907 cm⁻¹ (76% O and 24% S). The lowest vibration that adds 0.1 or more is at 72 cm⁻¹ (54% O and 39% Pt), and adds 0.20. The polar vibrations' mean frequency, weighted by what each adds and taken over inverse squares, is 163 cm⁻¹.", "The lowest optical vibration's kinetic energy is 54% O and 39% Pt, and the highest one's 58% O and 42% S.", "Where the gap without exact exchange is narrow or closed, as it is here, HSE06's electronic permittivity can be far off.", "For comparison, the crystal was relaxed again and calculated wholly in PBEsol, with a U of 2.5 eV on Pt. Its volume there is 0.5% larger. Its gap on the k-mesh is then 1.26 eV. That gives a mean electronic permittivity of 4.12 and a static one of 7.48, with the lowest vibration at 72 cm⁻¹. That relaxation, and any run in PBEsol with phonons or Berry phases, count in this record's times, but not in its values.", "The remaining notes are on the crystal's structure and ground state.", "The magnetic order is undecided, since the lowest states are too close to rank with confidence. The spins lie 8.2 Å or more apart and hardly couple, so they would be paramagnetic at all but the lowest temperatures.", "Without a U, the gap in r²SCAN of a compound with moments on an open d shell can be several times too narrow."]}, "run_times": {"this_property": ["r²SCAN finite-difference Γ-point phonons with their ground state (34 atoms, 4×4×4 k-mesh, spin-polarised): 52 min on 16 vCPUs (Intel Xeon).", "r²SCAN single point with Berry-phase polarisation, 69 runs (34 atoms, 5×5×5 k-mesh, spin-polarised): 42 s to 3.7 min each on 16 vCPUs, summing to 2.5 h.", "HSE06 single point (34 atoms, 25 k-points, spin-polarised): 1.9 min on 16 vCPUs (Intel Xeon).", "HSE06 DFPT permittivity and Born charges with their ground state (34 atoms, 25 k-points, further k-points of its own for the field's response, spin-polarised): 12 min on 32 vCPUs (Intel Xeon).", "PBEsol+U single point (34 atoms, 25 k-points, spin-polarised): 33 s on 4 vCPUs (Intel Xeon).", "PBEsol+U single point (34 atoms, 98 k-points, spin-polarised): 29 s on 16 vCPUs (Intel Xeon).", "PBEsol+U relaxation (34 atoms, 25 k-points, spin-polarised, 8 steps): 27 s on 16 vCPUs (Intel Xeon).", "PBEsol+U single point with band energies, 2 runs (34 atoms, 98 k-points, spin-polarised): 74 s (bands at 47 k-points) and 2.8 min (bands at 45 k-points) on 16 vCPUs (Intel Xeon).", "PBEsol+U DFPT Γ-point phonons, permittivity and Born charges with their ground state (34 atoms, 4×4×4 k-mesh, further k-points of its own for the field's response, spin-polarised): 16 min on 16 vCPUs (Intel Xeon).", "Together these used 67 vCPU-hours."]}}